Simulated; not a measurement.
{"formula": "LaGa2Al2", "space_group": "I4/mmm", "property": "Bader charges", "method": {"name": "r²SCAN, with Bader's analysis of the density", "program": "our DFT code", "known_error": "In our tests on over 100 crystals, our DFT code's and VASP's mean charges of an element differed by 0.01 e in the median, and by about 0.3 e at most, in perchlorates, where our DFT code's match a calculation with all the electrons."}, "notes": ["A Bader charge is not an oxidation state: in a salt it's usually smaller, and in an alloy it also counts how the atoms share the space.", "Our own script averages the atoms' charges, and gives any maximum of the density on a bond between two like atoms of a non-metal or metalloid to those atoms.", "Electrons between the atoms, as in an electride, count as an atom's unless the density has a maximum there."], "structure": {"cell": {"a": 4.265, "c": 11.143}, "sites": [["La", "2a", 0, 0, 0], ["Ga", "4e", 0, 0, 0.386], ["Al", "4d", 0, 0.5, 0.25]], "relaxed_in": "r²SCAN", "starting_structure": "a calculated one from the Materials Project"}, "values": {"mean_charges_e": {"La": 1.37, "Ga": -1.71, "Al": 1.03}, "mean_basin_volumes_Å3": {"La": 23.3, "Ga": 26.3, "Al": 12.7}}, "ground_state": {"method": "r²SCAN", "program": "our DFT code", "energy_above_hull_meV_per_atom": 0, "magnetic_order": "none"}, "run_times": {"this_property": ["Our DFT code, r²SCAN single point with Bader charges (5 atoms, 864 k-points): 14 s on 4 vCPUs (Intel Xeon)."]}}